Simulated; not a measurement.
{"formula": "C12H13N7O3", "space_group": "P-1", "property": "spin–orbit splittings at the band edges", "method": {"name": "r²SCAN with spin–orbit coupling", "program": "dft", "known_error": "In our tests on 11 semiconductors with no atom heavier than tellurium, r²SCAN's split-off energies were typically 5% under the measured ones (in Carrier and Wei, arXiv:cond-mat/0403409), while its gaps are usually too narrow, and its spin splittings have had only one test against measurement (Sakano et al., arXiv:1205.3005)."}, "notes": ["The bands, and so the gap, were made self-consistent with spin–orbit coupling, with no atom moved.", "The crystal has an inversion, which with time reversal keeps every level twofold, so no band's spins are split.", "Coordinates of k are in the reciprocal axes of the conventional cell.", "The remaining notes are on the crystal's structure and ground state.", "In a crystal of molecules, the gap in r²SCAN+rVV10 was typically 35 to 45% narrower than by G₀W₀ in our tests."], "structure": {"cell": {"a": 7.256, "b": 7.526, "c": 12.583, "alpha": 85.77, "beta": 74.82, "gamma": 70.53}, "sites": [["C", "2i", 0.0286, 0.1042, 0.1366], ["C", "2i", 0.0372, 0.6468, 0.725], ["C", "2i", 0.0462, 0.1638, 0.2433], ["C", "2i", 0.0687, 0.2818, 0.4317], ["C", "2i", 0.152, 0.0921, 0.4004], ["C", "2i", 0.2675, 0.1335, 0.6742], ["C", "2i", 0.3029, 0.4567, 0.0658], ["C", "2i", 0.4264, 0.5448, 0.3651], ["C", "2i", 0.4289, 0.3767, 0.2029], ["C", "2i", 0.4165, 0.9665, 0.8231], ["C", "2i", 0.4213, 0.7954, 0.6589], ["C", "2i", 0.4784, 0.2134, 0.1428], ["H", "2i", 0.0788, 0.3295, 0.5088], ["H", "2i", 0.1129, 0.5442, 0.7781], ["H", "2i", 0.1048, 0.8734, 0.0389], ["H", "2i", 0.1271, 0.1274, 0.6611], ["H", "2i", 0.1938, 0.8298, 0.1581], ["H", "2i", 0.2288, -0.0122, 0.4526], ["H", "2i", 0.2244, 0.5382, 0.007], ["H", "2i", 0.2346, 0.2458, 0.7324], ["H", "2i", 0.3103, 0.5429, 0.44], ["H", "2i", 0.3647, 0.1561, 0.5959], ["H", "2i", 0.3703, 0.6659, 0.3157], ["H", "2i", 0.4002, 0.1892, -0.01], ["H", "2i", 0.4425, 0.4487, 0.6108], ["O", "2i", 0.0707, 0.7774, 0.9189], ["O", "2i", 0.3689, 0.1189, 0.871], ["O", "2i", 0.3816, 0.8043, 0.5693], ["N", "2i", 0.0264, 0.5869, 0.6306], ["N", "2i", 0.1221, 0.924, 0.108], ["N", "2i", 0.1408, 0.0326, 0.3059], ["N", "2i", 0.3204, 0.5283, 0.1554], ["N", "2i", 0.37, 0.9575, 0.7224], ["N", "2i", 0.3946, 0.2695, 0.0547], ["N", "2i", 0.4826, 0.3744, 0.2993]], "relaxed_in": "r²SCAN+rVV10", "starting_structure": "a measured one from the Crystallography Open Database"}, "values": {"r²SCAN_gap_without_the_coupling_eV": 2.52, "r²SCAN_gap_with_the_coupling_eV": 2.52, "valence_top_at": "zone-boundary point k = (0.5, 0.5, 0.5)", "conduction_bottom_at": "zone-boundary point k = (0.5, 0.5, 0)", "valence_spin_splitting_meV": 0, "valence_spin_splitting_coefficient_α_eV_Å": 0, "conduction_spin_splitting_meV": 0, "conduction_spin_splitting_coefficient_α_eV_Å": 0}, "ground_state": {"method": "r²SCAN+rVV10", "program": "dft", "energy_above_hull_meV_per_atom": 174, "magnetic_order": "none"}, "notes_on_the_results": {"notes": ["Without the coupling, neither edge is a threefold level that lies clear of the other bands, so no split-off energy is given.", "The remaining notes are on the crystal's structure and ground state.", "Its volume ends 6% smaller than in the measured structure from which it began. The calculation leaves out thermal and zero-point expansion."]}, "run_times": {"this_property": ["r²SCAN single point, 2 runs (70 atoms): 15 s (18 k-points) and 34 s (75 k-points) on 16 vCPUs (Intel Xeon).", "r²SCAN single point with band energies, 2 runs (70 atoms, 18 k-points): 31 s (bands at 29 k-points) and 41 s (bands at 90 k-points) on 16 vCPUs (Intel Xeon).", "r²SCAN+SOC single point with band energies (70 atoms, 18 k-points, with a search for the band edges over many further k-points): 44 s on 16 vCPUs (Intel Xeon).", "Together these used 44 vCPU-minutes."]}}